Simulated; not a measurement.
{"formula": "TiCu4Zn3", "space_group": "P4/mmm", "property": "optical response and colour of a metal", "method": {"name": "r²SCAN", "program": "dft", "known_error": "In our tests on 21 metals, its reflectance near 633 nm missed the measured one by 4 percentage points in the median, but by 19 to 28 in copper, TiN and AuAl₂, and in an earlier test by 38 in VN."}, "notes": ["The spectrum is that of independent particles, without local fields or spin–orbit coupling. The free electrons' damping isn't calculated, but taken as 0.1 eV. The transitions between bands are smeared by 0.1 eV, and their lifetimes, which would smooth peaks and dips, are left out.", "A reflectance is a flat surface's at normal incidence, and the colour is that of its mirror reflection in daylight. They and ε are means over polarisations. The film is free-standing and has that mean ε, and the sunlight is AM1.5G. The sphere is far smaller than the wavelength, and a value for a range is a mean over photon energy. The dip is the lowest clear local minimum from 390 to 750 nm, and its place is only rough.", "r²SCAN puts the filled d bands of Cu too high, so any transitions from them begin too low, in a true metal by some tenths of an eV.", "The lowest plasmon is taken as the first energy at which ε₁ rises through zero with an ε₂ under 2, or under 5 if that zero is sharp. The strongest peak of energy loss can lie far higher. Over 8 eV ε₁ often grazes zero, so the plasmon can be many eV wide, and another zero could have counted. Its energy hasn't been tested against measurement."], "structure": {"cell": {"a": 4.16, "c": 5.943}, "sites": [["Ti", "1a", 0, 0, 0], ["Cu", "4i", 0, 0.5, 0.255], ["Zn", "1b", 0, 0, 0.5], ["Zn", "1c", 0.5, 0.5, 0], ["Zn", "1d", 0.5, 0.5, 0.5]], "relaxed_in": "r²SCAN", "starting_structure": "a calculated one from the Alexandria database"}, "values": {"unscreened_plasma_energy_of_free_electrons_eV": 4.42, "least_unscreened_plasma_energy_over_polarisations_eV": 4.0, "polarisation_of_plasmon_and_onset": "across c", "lowest_plasmon_eV": 13.88, "interband_onset_eV": null, "reflectance_percent": {"450 nm": 54, "550 nm": 51, "633 nm": 51, "650 nm": 51}, "permittivity_at_633_nm": {"ε1": 2.0, "ε2": 18}, "dip_in_reflectance": {"wavelength_nm": 610, "reflectance_percent": 50}, "interband_ε2": {"0.5 eV": 91, "0.75 eV": 47, "1 eV": 37, "1.25 eV": 24, "1.5 eV": 21, "2 eV": 18, "3 eV": 22, "5 eV": 8.2}, "colour_CIELAB": {"L*": 76, "a*": 1, "b*": -3, "C*": 3}, "sunlight_absorbed_by_an_opaque_piece_percent": 41, "daylight_through_a_10_nm_film_percent": 23, "width_of_hyperbolic_range_eV": 0.0, "absorption_of_a_small_sphere_in_water_um2_per_um3": {"400 to 700 nm": 12, "700 to 1350 nm": 5.9}, "mean_interband_ε2_from_800_to_2500_nm": 39}, "ground_state": {"method": "r²SCAN", "program": "dft", "energy_above_hull_meV_per_atom": 52, "magnetic_order": "none"}, "notes_on_the_results": {"notes": ["The free electrons' plasma energy is 4.42 eV (4.6 across c and 4.0 along c). The plasmon is given for light polarised across c, where the crystal conducts best. That polarisation's ε₁ first rises through zero at 1.57 eV, but with an ε₂ of 19 that is too damped to count as a plasmon. The lowest zero that is sharp, or has little loss, is the plasmon at 13.88 eV.", "Up to 8 eV, the mean ε₂ of the transitions between bands has local peaks of 92 at 0.4 eV, 23 at 3.1 eV and 12 at 4.6 eV. For light polarised across c, the ε₂ of the transitions between bands is already over 1 at 0.3 eV, the lowest energy that is looked at, so no onset is given. A clear window, in which it stays under 1 just above the plasmon, is looked for only where the plasmon lies under 5 eV.", "At 633 nm, by axis, ε is 4.3 + 17i across c and −2.5 + 20i along c. Depending on the polarisation, it reflects 48% across c and 56% along c, a contrast of 8 points.", "Between 0.5 and 5 eV, a small sphere of it in water absorbs with its most prominent peak at 4.08 eV, where its cross-section for each volume is 56 μm² per μm³ and ε is −1.7 + 5.4i for the polarisation that absorbs most. The sphere's plasmon needs ε₁ near −3.5 and a small ε₂.", "From 1.58 eV to 3.09 eV, ε₁ is negative for one polarisation and positive for another, and that is the widest of several such stretches. But to count as hyperbolic it has to be larger in size than ε₂ in both, and no such range is 0.05 eV wide. Within that stretch it comes nearest at 2.69 eV, where ε is 5.1 + 21i across c and −5.1 + 21i along c."]}, "run_times": {"this_property": ["r²SCAN single point with independent-particle optics (8 atoms, 576 k-points, 103 bands, k·p interpolation between the k-points): 78 s on 4 vCPUs (AMD EPYC)."]}}